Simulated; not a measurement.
{"formula": "TbAgSe2", "space_group": "I4_1md", "property": "effective masses", "method": {"name": "r²SCAN without spin–orbit coupling or phonons, as the bare bands' conductivity masses, averaged over each edge's carriers at 300 K", "program": "Our DFT code and BoltzTraP2 26.3.1", "known_error": "We have no test with 4f electrons in the core, and in our tests against HSE06 with spin–orbit coupling, r²SCAN's mean masses were 8% off for the electrons of 12 semiconductors and 13% off for the holes of nine, which were mostly too light."}, "notes": ["A carrier's mass is the harmonic mean over directions.", "The distance to the next band is the least at one k-point, among the states within 0.1 eV of the edge.", "Real 4f levels, which are left out, can lie within the gap, and then take the place of a band edge.", "Spin–orbit coupling splits a degenerate valence top, and can make the holes' density-of-states mass lighter.", "Coordinates of k are in the reciprocal axes of the conventional cell.", "The remaining notes are on the crystal's structure and ground state.", "Tb is calculated as trivalent, with its 4f electrons held in the core, so their moment and levels are left out. Its PAW file is pslibrary's, regenerated with an added f projector that was set by agreement with VASP.", "r²SCAN puts Cu's and Ag's filled d levels too high, so such a compound's gap is typically 0.6 to 1.1 eV too narrow, and can close."], "caution": "The crystal's structure or ground state is in some doubt; see the notes after the results.", "values": {"electron_mass_mₑ": 0.23, "electron_masses_by_direction_mₑ": {"in the ab plane": 0.29, "along c": 0.16}, "electron_density_of_states_mass_mₑ": 0.23, "effective_density_of_conduction_states_at_300_K_per_cm3": 2.7e+18, "conduction_bottom_at": "Γ", "distance_to_the_next_conduction_band_eV": 0.24, "hole_mass_mₑ": 0.49, "hole_masses_by_direction_mₑ": {"in the ab plane": 0.34, "along c": 3.8}, "hole_density_of_states_mass_mₑ": 1.7, "effective_density_of_valence_states_at_300_K_per_cm3": 5.4e+19, "valence_top_at": "zone-boundary point k = (0.5, 0.5, 0)", "distance_to_the_next_valence_band_eV": 0.0}, "structure": {"cell": {"a": 5.677, "c": 12.34}, "sites": [["Ag", "4a", 0, 0, 0], ["Tb", "4a", 0, 0, 0.4642], ["Se", "4a", 0, 0, 0.2293], ["Se", "4a", 0, 0, 0.6956]], "relaxed_in": "r²SCAN", "starting_structure": "a calculated one from the Materials Project"}, "ground_state": {"method": "r²SCAN", "program": "our DFT code", "energy_above_hull_meV_per_atom": 39, "magnetic_order_without_4f_moments": "none"}, "notes_on_the_results": {"notes": ["Two bands meet at the valence top.", "The remaining notes are on the crystal's structure and ground state.", "The crystal's relaxation moved far from the starting structure.", "The crystal lies 39 meV per atom above another structure of this formula, one built by analogy with a form of TbAgTe₂, in space group P-42_1m."]}, "run_times": {"this_property": ["Our DFT code, r²SCAN single point with band energies, 2 runs (8 atoms, 75 k-points): 12 s (bands at 34 k-points) and 35 s (bands at 122 k-points) on 4 vCPUs (AMD EPYC).", "Our DFT code, r²SCAN single point with band energies, 4 runs (8 atoms, 75 k-points): from 12 s (bands at 173 k-points) to 24 s (bands at 320 k-points) on 16 vCPUs (AMD EPYC), summing to 67 s.", "BoltzTraP2, band interpolation and Boltzmann transport (8 atoms, 4 bands, 539 irreducible k-points): 12 s on 4 vCPUs (Intel Xeon).", "Together these used 22 vCPU-minutes."]}}